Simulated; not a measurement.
{"material": "amorphous La₅₀Nb₅₀ oxide", "nominal_atomic_percent": {"La": 16.67, "Nb": 16.67, "O": 66.67}, "how_its_cells_were_made": "The learned potential PET-MAD-S 1.6 cooled 6 melts of about 102 atoms (starting temperature 3600 to 4300 K) at 80 to 94 K/ps, with its pressure corrected to DFT's, to 45% of their starting temperature, and then to 300 K in a few ps. VASP, in r²SCAN+rVV10 without spin, then relaxed each glass's atoms and volume at 0 K. Springs kept the hot anions from pairing. So fast a quench leaves more disorder than a real glass has, and the composition may really crystallise or unmix.", "cell": "Number 1 of 6. One cell's values scatter about the glass's.", "atoms_in_the_cell": {"La": 17, "Nb": 17, "O": 68}, "structure": {"method": "A learned potential's quench, last relaxed in r²SCAN+rVV10 by our DFT code.", "cubic_cell_side_angstrom": 11.451, "positions_angstrom": {"La": [[6.98, 8.45, 2.22], [9.62, 5.48, 7.71], [10.32, 6.78, 0.03], [5.88, 1.02, 0.6], [6.95, 9.22, 6.13], [4.56, 0.89, 8.39], [8.29, 4.0, 1.75], [7.28, 2.3, 5.44], [0.73, 1.0, 7.73], [0.34, 1.68, 3.57], [10.47, 1.1, 11.3], [3.88, 5.73, 7.53], [1.75, 6.03, 2.52], [0.83, 8.02, 6.05], [1.53, 9.59, 9.96], [3.63, 10.56, 3.06], [4.26, 4.83, 11.19]], "Nb": [[0.98, 4.37, 10.17], [3.61, 2.34, 5.45], [9.96, 8.98, 8.44], [5.32, 4.67, 2.84], [9.9, 7.11, 3.43], [7.14, 6.72, 10.17], [7.33, 3.11, 9.51], [1.01, 4.51, 5.52], [3.69, 9.25, 7.43], [8.45, 0.48, 2.7], [7.04, 5.54, 5.55], [9.95, 10.67, 4.92], [11.41, 9.62, 2.09], [4.1, 7.65, 4.64], [4.34, 8.81, 11.43], [8.12, 0.26, 8.4], [2.49, 1.29, 0.17]], "O": [[8.56, 4.46, 5.87], [5.47, 6.1, 9.49], [1.39, 10.38, 2.9], [8.01, 5.91, 0.16], [6.89, 1.44, 3.0], [8.09, 10.31, 3.86], [5.89, 3.57, 1.33], [9.58, 2.03, 2.1], [10.29, 7.63, 7.24], [3.69, 1.04, 1.66], [8.26, 2.69, 11.08], [8.04, 2.39, 7.92], [2.42, 7.88, 7.94], [0.38, 7.77, 1.77], [1.04, 4.01, 3.66], [5.3, 6.12, 4.51], [0.82, 5.13, 0.43], [7.11, 4.27, 3.79], [3.06, 9.26, 5.55], [9.93, 5.66, 2.23], [2.57, 6.55, 5.16], [5.92, 4.49, 6.59], [3.65, 7.14, 0.25], [8.09, 11.34, 0.99], [2.8, 4.13, 6.01], [5.49, 3.11, 9.75], [10.36, 11.11, 2.86], [5.32, 10.22, 7.51], [8.21, 7.04, 4.15], [2.56, 5.0, 9.36], [9.33, 9.81, 6.42], [4.85, 7.74, 6.64], [7.46, 0.18, 6.68], [6.38, 8.14, 11.2], [2.65, 10.76, 7.94], [0.13, 2.78, 9.69], [0.06, 9.95, 7.98], [4.6, 3.37, 4.2], [10.74, 8.91, 4.16], [11.01, 5.48, 9.62], [4.05, 9.11, 9.62], [2.64, 1.18, 4.41], [9.89, 0.56, 8.93], [7.81, 4.87, 9.22], [7.54, 6.87, 6.73], [8.2, 9.82, 8.7], [3.33, 7.99, 3.0], [8.68, 7.37, 9.35], [2.83, 9.81, 0.52], [5.33, 9.98, 1.35], [9.39, 8.34, 1.95], [9.26, 1.07, 4.66], [0.89, 1.46, 1.27], [2.83, 1.96, 7.26], [5.51, 9.01, 4.2], [0.09, 11.39, 5.51], [4.07, 0.65, 10.61], [3.61, 4.83, 2.04], [6.84, 0.8, 9.65], [6.05, 6.2, 2.04], [11.24, 10.3, 0.4], [2.58, 3.06, 11.12], [10.92, 8.46, 9.98], [1.32, 0.47, 10.22], [5.14, 1.46, 6.05], [11.35, 6.33, 4.46], [0.5, 5.64, 6.92], [0.23, 2.91, 6.01]]}}, "density": {"method": "The volume that VASP's r²SCAN+rVV10 gave after the learned potential's quench.", "known_error": "It was 4% from the measured density (root mean square) in 45 oxide glasses and dense films.", "g_per_cm3": 5.56}, "thermal_conductivity": {"method": "Calculated by the harmonic theory of Allen and Feldman, in r²SCAN+rVV10 without spin, by our plane-wave PAW DFT code. That relaxed the cell's atoms again at its volume, to 0.003 eV/Å, and found its force constants by perturbation theory, at 500 eV and Γ. They were interpolated to 4×4×4 wavevectors, with the long-ranged forces of the Born charges. A mode's diffusivity sums its couplings to the others by the heat flux, and we gave that sum's delta function a Gaussian's standard deviation of 0.95 meV, which is four spacings of the lower half of the modes. The modes have Bose–Einstein statistics, and the structure is frozen at every temperature. Anharmonicity, the long free paths of sound waves, any electrons' heat and a film's interfaces are left out.", "known_error": "It usually reads low, and it failed its check on films. For about 55 bulk oxide glasses at room temperature, it gave a median 0.8 of the measured value, and 0.65 to 1.1 for eight in ten. About a quarter of those were measured as diffusivities, which we multiplied by our own heat capacities. For 19 oxide and nitride films the median was 0.8 too, but that range was 0.5 to 1.6, and it predicted the changes between one laboratory's films no better than assuming none. In–Zn and In–Ga–Zn oxides read 0.45 to 0.75, and no oxide of Hf or Zr could be checked. Other temperatures are nearly unchecked, and the cold values can be much lower still, as Si₃N₄'s was at 100 K.", "at_300_k_w_per_m_k": 0.703, "along_x_y_and_z_at_300_k_w_per_m_k": [0.705, 0.72, 0.682], "by_temperature_w_per_m_k": {"100 K": 0.394, "150 K": 0.516, "200 K": 0.6, "250 K": 0.66, "300 K": 0.703, "400 K": 0.756, "500 K": 0.786, "600 K": 0.804}}, "dielectric_response": {"method": "Perturbation theory in r²SCAN+rVV10 by our DFT code, on a shifted 2×2×2 mesh, with the ions' part from the harmonic modes at Γ. One soft mode can dominate that part in a cell.", "known_error": "These weren't themselves checked against measurements. In 356 oxide cells both constants were a median 2% above those of a method in VASP, whose static constant erred by about 25% against measured oxides. That one was 1.6 to 1.8 times too high for five of nine films with much La or Zr, and only 0.4 to 0.6 of the four highest measured constants, those of Nb₂O₅, SrTa₂O₆, LaLuO₃ and a bismuth borate.", "electronic_dielectric_constant": 4.34, "static_dielectric_constant": 22.5, "mean_born_charges_e": {"La": 4.39, "Nb": 5.42, "O": -2.45}}, "run_times": ["r²SCAN+rVV10 relaxation, perturbation theory with a field and Allen–Feldman sums in our DFT code (102 atoms): 829 s on 16 vCPUs (AMD EPYC)."]}